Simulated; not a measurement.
{"formula": "V3CrMn", "space_group": "Cmcm", "property": "Bader charges", "method": {"name": "r²SCAN, with Bader's analysis of the density", "program": "our DFT code", "known_error": "In our tests on over 100 crystals, our DFT code's and VASP's mean charges of an element differed by 0.01 e in the median, and by about 0.3 e at most, in perchlorates, where our DFT code's match a calculation with all the electrons."}, "notes": ["Sites are numbered by element in the order of the structure's list, and are given only where an element's atoms differ by 0.05 e or more.", "A Bader charge is not an oxidation state: in a salt it's usually smaller, and in an alloy it also counts how the atoms share the space.", "Our own script averages the atoms' charges, and gives any maximum of the density on a bond between two like atoms of a non-metal or metalloid to those atoms.", "Electrons between the atoms, as in an electride, count as an atom's unless the density has a maximum there.", "The remaining notes are on the crystal's structure and ground state.", "r²SCAN puts the magnetic metals Cr, Fe and Co too low in energy beside many of their compounds, so one that has been made can seem unstable, most of all where that element is among its competing phases.", "r²SCAN can give a metal moments that are too large, or that the real one lacks, and can choose the wrong order."], "values": {"mean_charges_e": {"V": 0.42, "Cr": -0.37, "Mn": -0.89}, "charges_of_unlike_sites_e": {"V1": 0.33, "V2": 0.6, "V3": 0.33}, "mean_basin_volumes_Å3": {"V": 11.5, "Cr": 13.4, "Mn": 14.7}}, "structure": {"cell": {"a": 4.12, "b": 14.728, "c": 4.125}, "sites": [["V", "4c", 0, 0.0529, 0.25], ["V", "4c", 0, 0.2503, 0.25], ["V", "4c", 0, 0.4475, 0.25], ["Cr", "4c", 0, 0.6502, 0.25], ["Mn", "4c", 0, 0.849, 0.25]], "relaxed_in": "r²SCAN", "starting_structure": "a calculated one from the Alexandria database"}, "ground_state": {"method": "r²SCAN", "program": "our DFT code", "energy_above_hull_meV_per_atom": 12, "magnetic_order": "ferrimagnetic"}, "run_times": {"this_property": ["Our DFT code, r²SCAN single point with Bader charges (10 atoms, 720 k-points, spin-polarised): 3.4 min on 16 vCPUs (AMD EPYC)."]}}